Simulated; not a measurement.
{"formula": "Na2ZrSn3Se6", "space_group": "C2/m", "property": "electric field gradients and quadrupole couplings", "method": {"name": "r²SCAN+rVV10", "program": "dft", "known_error": "In our tests on 74 crystals, 83 quadrupole couplings of various elements lay typically 10% from the measured ones, and within 25% four times in five, though small ones can be far off."}, "notes": ["The gradients are for atoms at rest. Vzz is the tensor's principal value of largest size. A coupling is the size of eQVzz/h, for the isotope's tabulated quadrupole moment Q (Stone, IAEA, INDC(NDS)-0833, 2021). A site's number counts its element's sites in the structure's order.", "Spin–orbit coupling is left out, which can move the gradients at and beside Sn. In our tests it moved some heavy elements' by next to nothing, and Bi's in Bi₂Se₃ by over half."], "caution": "The crystal's structure or ground state is in some doubt; see the notes after the results.", "values": {"sites": {"Na": {"Vzz_1e21_V_per_m2": -0.22, "asymmetry": 0.52, "Vzz_axis": "towards a neighbouring Se", "isotope": "23Na", "quadrupole_coupling_size_MHz": 0.555, "highest_NQR_line_MHz": 0.29}, "Zr": {"Vzz_1e21_V_per_m2": 5.13, "asymmetry": 0.15, "isotope": "91Zr", "quadrupole_coupling_size_MHz": 21.8, "highest_NQR_line_MHz": 6.52}, "Sn1": {"Vzz_1e21_V_per_m2": 10.6, "asymmetry": 0.02}, "Sn2": {"Vzz_1e21_V_per_m2": 3.35, "asymmetry": 0.64}, "Se1": {"Vzz_1e21_V_per_m2": -3.32, "asymmetry": 0.76}, "Se2": {"Vzz_1e21_V_per_m2": -4.18, "asymmetry": 0.39}}}, "structure": {"cell": {"a": 7.228, "b": 12.482, "c": 7.198, "beta": 108.92}, "sites": [["Na", "4g", 0, 0.3314, 0], ["Zr", "2a", 0, 0, 0], ["Sn", "2d", 0, 0.5, 0.5], ["Sn", "4h", 0, 0.1623, 0.5], ["Se", "4i", 0.2258, 0, 0.7541], ["Se", "8j", 0.2304, 0.1512, 0.2306]], "relaxed_in": "r²SCAN+rVV10", "starting_structure": "a calculated one from the Alexandria database"}, "ground_state": {"method": "r²SCAN+rVV10", "program": "dft", "energy_above_hull_meV_per_atom": 48, "magnetic_order": "none"}, "notes_on_the_results": {"notes": ["The remaining notes are on the crystal's structure and ground state.", "At its size, the gap in r²SCAN+rVV10 is typically 20 to 40% too narrow, by our tests, and can be under half the real one."]}, "run_times": {"this_property": ["r²SCAN+rVV10 single point with electric field gradients (12 atoms, 150 k-points): 17 s on 16 vCPUs (Intel Xeon)."]}}